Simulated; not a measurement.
{"series": "Capture at the levels of Al_Hf–N_O in monoclinic HfO₂", "what_changes": "the charge", "about": "These values are gathered from the members' own records, and the series may have further members that aren't given here. A pair of members is compared in the methods that have both. The methods disagree on it if two put it in opposite orders, each by more than any stated margin, and it's otherwise too close to tell if one is within that margin. Signs are counted likewise. A percentage is null where the mean size is within the margin. Agreement between methods doesn't show that they're right.", "quantities": [{"quantity": "the level above the valence band, in eV", "methods_and_checks": ["DFT, in supercells of 120 to 224 sites, with the screened hybrid HSE06, r²SCAN with 1/ε∞ of exact exchange (DD-r²SCAN), the middle-range hybrid HISS and plain r²SCAN. Each has its own band edges and its own curves, along the line between the two charges' minima. A small v is a vacancy. HSE06's levels passed their lab check, missing 55 measured ones, mostly in Si, Ge and GaN, by 0.13 eV on average (10% of the gap), while HISS's and r²SCAN's failed it. HSE06's differences within a host missed by 0.14 eV, nearly their own mean size, its only three in oxides were about 0.4 eV too shallow, and no gate oxide or silicon nitride was checked."], "members": [{"member": "(+3/+2)", "note": "It lies on site 2 of O's 2 kinds (3 Hf at a mean 2.08 Å in the crystal). Its own record has further notes. In Al_Hf–N_O(+3), N has left its site. In Al_Hf–N_O(+2), N has left its site.", "HSE06": 1.53, "DD-r²SCAN": 1.98, "HISS": 2.08, "r²SCAN": 0.73}, {"member": "(+1/0)", "note": "It lies on site 2 of O's 2 kinds (3 Hf at a mean 2.08 Å in the crystal). +1 is never the stable charge. 0 is never the stable charge. Its own record has further notes. In Al_Hf–N_O(+1), N has left its site. In Al_Hf–N_O(0), N has left its site.", "HSE06": 2.32, "DD-r²SCAN": 2.84, "HISS": 2.98, "r²SCAN": 1.53}, {"member": "(0/-1)", "note": "It lies on site 2 of O's 2 kinds (3 Hf at a mean 2.08 Å in the crystal). 0 is never the stable charge. -1 is never the stable charge. Its own record has further notes. In Al_Hf–N_O(0), N has left its site.", "HSE06": 2.38, "DD-r²SCAN": 2.6, "HISS": 2.82, "r²SCAN": 1.43}], "agreement": {"margin": 0.03, "all methods": {"on_each_member's_sign": {"disagree": 0}}, "DD-r²SCAN against HSE06": {"on_each_member's_sign": {"disagree": 0}, "mean_difference": 0.397, "mean_absolute_difference_as_percent_of_the_mean_size": 19.1, "mean_absolute_difference_in_changes_between_members_as_percent_of_their_mean_size": 35.3}, "HISS against HSE06": {"on_each_member's_sign": {"disagree": 0}, "mean_difference": 0.55, "mean_absolute_difference_as_percent_of_the_mean_size": 26.5, "mean_absolute_difference_in_changes_between_members_as_percent_of_their_mean_size": 25.9}, "r²SCAN against HSE06": {"on_each_member's_sign": {"disagree": 0}, "mean_difference": -0.847, "mean_absolute_difference_as_percent_of_the_mean_size": 40.8, "mean_absolute_difference_in_changes_between_members_as_percent_of_their_mean_size": 18.8}}}, {"quantity": "the mean of the two charges' relaxation energies, in eV", "methods_and_checks": ["DFT, in supercells of 120 to 224 sites, with the screened hybrid HSE06, r²SCAN with 1/ε∞ of exact exchange (DD-r²SCAN), the middle-range hybrid HISS and plain r²SCAN. Each has its own band edges and its own curves, along the line between the two charges' minima. A small v is a vacancy. These missed their lab check: 20 in HSE06, mostly in GaN, were too large by 0.17 eV on average (53% of their mean), as an offset and not a factor, though changes within a host were good to 28%."], "members": [{"member": "(+3/+2)", "note": "It lies on site 2 of O's 2 kinds (3 Hf at a mean 2.08 Å in the crystal). Its own record has further notes. In Al_Hf–N_O(+3), N has left its site. In Al_Hf–N_O(+2), N has left its site. r²SCAN's rests on an extended curve.", "HSE06": 1.67, "DD-r²SCAN": 1.74, "HISS": 1.83, "r²SCAN": 1.51}, {"member": "(+1/0)", "note": "It lies on site 2 of O's 2 kinds (3 Hf at a mean 2.08 Å in the crystal). +1 is never the stable charge. 0 is never the stable charge. Its own record has further notes. In Al_Hf–N_O(+1), N has left its site. In Al_Hf–N_O(0), N has left its site.", "HSE06": 1.6, "DD-r²SCAN": 1.66, "HISS": 1.72, "r²SCAN": 1.45}, {"member": "(0/-1)", "note": "It lies on site 2 of O's 2 kinds (3 Hf at a mean 2.08 Å in the crystal). 0 is never the stable charge. -1 is never the stable charge. Its own record has further notes. In Al_Hf–N_O(0), N has left its site. HSE06's, HISS's and r²SCAN's rest on an extended curve.", "HSE06": 3.4, "DD-r²SCAN": 3.26, "HISS": 3.8, "r²SCAN": 2.96}], "agreement": {"margin": 0.03, "all methods": {"on_each_member's_sign": {"disagree": 0}, "on_each_pair's_order": {"disagree": 0}}, "DD-r²SCAN against HSE06": {"on_each_member's_sign": {"disagree": 0}, "on_each_pair's_order": {"disagree": 0}, "mean_difference": -0.00333, "mean_absolute_difference_as_percent_of_the_mean_size": 4.0, "mean_absolute_difference_in_changes_between_members_as_percent_of_their_mean_size": 11.7}, "HISS against HSE06": {"on_each_member's_sign": {"disagree": 0}, "on_each_pair's_order": {"disagree": 0}, "mean_difference": 0.227, "mean_absolute_difference_as_percent_of_the_mean_size": 10.2, "mean_absolute_difference_in_changes_between_members_as_percent_of_their_mean_size": 15.6}, "r²SCAN against HSE06": {"on_each_member's_sign": {"disagree": 0}, "on_each_pair's_order": {"disagree": 0}, "mean_difference": -0.25, "mean_absolute_difference_as_percent_of_the_mean_size": 11.2, "mean_absolute_difference_in_changes_between_members_as_percent_of_their_mean_size": 16.1}}}, {"quantity": "the classical barrier to capturing an electron, in eV, where the level is in the gap and the curves give one under 2.5", "methods_and_checks": ["DFT, in supercells of 120 to 224 sites, with the screened hybrid HSE06, r²SCAN with 1/ε∞ of exact exchange (DD-r²SCAN), the middle-range hybrid HISS and plain r²SCAN. Each has its own band edges and its own curves, along the line between the two charges' minima. A small v is a vacancy. These missed their lab check: half of 16 in HSE06 were 0.12 to 2.3 eV where the measured activation energy is under 0.09, so a high one doesn't show that the real capture is slow."], "members": [{"member": "(+3/+2)", "note": "It lies on site 2 of O's 2 kinds (3 Hf at a mean 2.08 Å in the crystal). Its own record has further notes. In Al_Hf–N_O(+3), N has left its site. In Al_Hf–N_O(+2), N has left its site."}, {"member": "(+1/0)", "note": "It lies on site 2 of O's 2 kinds (3 Hf at a mean 2.08 Å in the crystal). +1 is never the stable charge. 0 is never the stable charge. Its own record has further notes. In Al_Hf–N_O(+1), N has left its site. In Al_Hf–N_O(0), N has left its site."}, {"member": "(0/-1)", "note": "It lies on site 2 of O's 2 kinds (3 Hf at a mean 2.08 Å in the crystal). 0 is never the stable charge. -1 is never the stable charge. Its own record has further notes. In Al_Hf–N_O(0), N has left its site. HSE06's, DD-r²SCAN's, HISS's and r²SCAN's rest on an extended curve.", "DD-r²SCAN": 0.05}]}, {"quantity": "the classical barrier to capturing a hole, in eV, where the level is in the gap and the curves give one under 2.5", "methods_and_checks": ["DFT, in supercells of 120 to 224 sites, with the screened hybrid HSE06, r²SCAN with 1/ε∞ of exact exchange (DD-r²SCAN), the middle-range hybrid HISS and plain r²SCAN. Each has its own band edges and its own curves, along the line between the two charges' minima. A small v is a vacancy. These missed their lab check: half of 16 in HSE06 were 0.12 to 2.3 eV where the measured activation energy is under 0.09, so a high one doesn't show that the real capture is slow."], "members": [{"member": "(+3/+2)", "note": "It lies on site 2 of O's 2 kinds (3 Hf at a mean 2.08 Å in the crystal). Its own record has further notes. In Al_Hf–N_O(+3), N has left its site. In Al_Hf–N_O(+2), N has left its site. DD-r²SCAN's and r²SCAN's rest on an extended curve.", "HSE06": 0.0, "DD-r²SCAN": 0.02, "HISS": 0.02}, {"member": "(+1/0)", "note": "It lies on site 2 of O's 2 kinds (3 Hf at a mean 2.08 Å in the crystal). +1 is never the stable charge. 0 is never the stable charge. Its own record has further notes. In Al_Hf–N_O(+1), N has left its site. In Al_Hf–N_O(0), N has left its site. HSE06's, DD-r²SCAN's and r²SCAN's rest on an extended curve.", "HSE06": 0.08, "r²SCAN": 0.0}, {"member": "(0/-1)", "note": "It lies on site 2 of O's 2 kinds (3 Hf at a mean 2.08 Å in the crystal). 0 is never the stable charge. -1 is never the stable charge. Its own record has further notes. In Al_Hf–N_O(0), N has left its site.", "HSE06": 0.0, "DD-r²SCAN": 0.01, "HISS": 0.02}]}]}